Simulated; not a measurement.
{"formula": "LaGa4Al2", "space_group": "Immm", "property": "electric field gradients and quadrupole couplings", "method": {"name": "r²SCAN", "program": "dft", "known_error": "In our tests on 74 crystals, 83 quadrupole couplings of various elements lay typically 10% from the measured ones, and within 25% four times in five, though small ones can be far off."}, "notes": ["The gradients are for atoms at rest. Vzz is the tensor's principal value of largest size. A coupling is the size of eQVzz/h, for the isotope's tabulated quadrupole moment Q (Stone, IAEA, INDC(NDS)-0833, 2021). A site's number counts its element's sites in the structure's order."], "caution": "Some of these results are doubtful; see the notes after them.", "structure": {"cell": {"a": 4.249, "b": 4.285, "c": 15.626}, "sites": [["La", "2a", 0, 0, 0], ["Ga", "4i", 0, 0, 0.4212], ["Ga", "4j", 0.5, 0, 0.3313], ["Al", "4j", 0.5, 0, 0.1726]], "relaxed_in": "r²SCAN", "starting_structure": "a calculated one from the Alexandria database"}, "values": {"sites": {"La": {"Vzz_1e21_V_per_m2": 1.1, "asymmetry": 0.1, "isotope": "139La", "quadrupole_coupling_size_MHz": 5.46, "highest_NQR_line_MHz": 1.17}, "Ga1": {"Vzz_1e21_V_per_m2": -1.19, "asymmetry": 0.39, "isotope": "69Ga", "quadrupole_coupling_size_MHz": 4.94, "highest_NQR_line_MHz": 2.53}, "Ga2": {"Vzz_1e21_V_per_m2": -8.59, "asymmetry": 0.16, "isotope": "69Ga", "quadrupole_coupling_size_MHz": 35.5, "highest_NQR_line_MHz": 17.8}, "Al": {"Vzz_1e21_V_per_m2": -3.11, "asymmetry": 0.32, "Vzz_axis": "along c (towards a neighbouring Ga)", "isotope": "27Al", "quadrupole_coupling_size_MHz": 11.0, "highest_NQR_line_MHz": 3.24}}}, "ground_state": {"method": "r²SCAN", "program": "dft", "energy_above_hull_meV_per_atom": 27, "magnetic_order": "none"}, "notes_on_the_results": {"notes": ["By Löwdin's projections, Al's p orbital along the axis of Vzz holds 0.73 electrons, and the two across it 0.57 each on average. These counts move charge from anions to cations, so they compare only between sites with like neighbours, and to about 0.03 electron. In our tests an imbalance of under 0.2 electron followed the gradient poorly.", "At La, Ga1 and Ga2, a coarser mesh of k-points may change the gradient by up to a quarter, or by 0.04 × 10²¹ V/m² where it is small."]}, "run_times": {"this_property": ["r²SCAN single point with electric field gradients, 2 runs (7 atoms): 11 s (1,280 k-points) and 16 s (3,087 k-points) on 16 vCPUs (AMD EPYC).", "r²SCAN single point (7 atoms, 720 k-points): 19 s on 4 vCPUs (AMD EPYC).", "Together these used 8.5 vCPU-minutes."]}}